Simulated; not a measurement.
{"film": "amorphous In–Zn oxide (In:Zn = 2:1)", "defect": "an oxygen vacancy", "method": "Plane-wave PAW DFT in VASP 6.6.1, with the potentials In_d, Ga_d_GW, Zn, O and H, at 450 eV, in a periodic amorphous cell of about 72 metal atoms, made self-consistent at the one k-point (¼, ¼, ¼). Each run begins with a rough one in PBEsol, which in a charged cell gives a BRMIX warning, as it starts from neutral atoms. Every run is a single point at a structure that r²SCAN relaxed in our DFT code, in a cell that a learned potential had quenched. A defect's structure is a minimum from a search about one site. It needn't be the lowest there, nor its charge the stable one. The cell has one defect for about 100 O, and a uniform background cancels any charge. Its O are matched to the perfect film's by the least movement, which also names any vacant site, and a distance from the defect is from the nearest of that site and its H. r²SCAN and LAK are meta-GGAs, and HSE06 is a screened hybrid. A shift is a core electron's binding energy, as XPS sees it, less its element's mean in the perfect cell. An initial-state shift has no hole, and is that of the depth of r²SCAN's 1s level, for the metals too. A shift with the hole comes from the cost in total energy of taking an electron from one atom's O 1s, In 3d, Ga 2p or Zn 2p shell and out of the cell, while the valence electrons relax, without spin, and the atoms and the other core electrons are held. That cost less the 1s level's depth is set against its mean over eight O, or two atoms of that metal, drawn at random from the perfect cell, and the difference is added to the initial-state shift. A defect's cell is aligned with the perfect one on the levels of the half of the atoms that lie furthest from the defect. The atoms described are any hydroxyl's O, the nearest metal to any H on metal and, where electrons are trapped, the nearby metal or pair of metals whose spheres gain most s electrons in r²SCAN. Beside an H, those must also match the metals that hold the electrons in our DFT code. If that leaves no O or no metal, the most changed one is added, which is that within 4 Å whose 1s level the defect moves most, up or down. In, Ga and Zn count as bonded to O within 2.65, 2.35 and 2.5 Å, and to H within 2.45, 2.2 and 2.25, and H to O within 1.3.", "film's_making": "The film is modelled by 8 cubic, periodic and stoichiometric cells of 168 atoms, with no surface and no hydrogen of their own. A learned potential cooled each from a melt, at 30 K/ps from 1,900 to 700 K, at no pressure. Most compositions were cooled more slowly, but those like this one then tend to crystallise. r²SCAN relaxed the cells to zero pressure, though a cube keeps a shear stress of about 1 GPa, and aged them: it put a vacancy (neutral, and +2) or a proton at each O, or a hydride beside each metal atom, relaxed, undid that and relaxed again, and kept any form that was over 0.04 eV lower with no O–O or metal–metal bond. A wider search can still find lower ones. A sputtered or ALD film isn't made so, and its structure may differ.", "known_errors": "An initial-state shift can have the wrong sign beside a defect: in our first 450 or so defects, r²SCAN's hole added 0.4 to 1.0 eV at a hydroxyl, and took 0.3 to 1.0 eV from a metal with trapped electrons, 0.2 ± 0.1 from a hydride's metal and 0.1 ± 0.2 from an O beside a vacancy. Beside a charged defect that was alone, with no free carriers, the shifts would be roughly 0.2 eV higher for each positive charge and lower for each negative one, which can be 100% of them, and that isn't added. The few drawn atoms leave the zero of the shifts with a hole unsure by about 0.04 eV, or 8% of a shift of 0.5 eV. In five defects' cells, a cutoff of 600 eV or four k-points moved r²SCAN's shifts by at most 0.01 eV, or 2% of their mean size. Between gases, such shifts were within about 5% of those of PySCF with all electrons, though each metal had only two or three gases. No larger cell was tried, and no second code has repeated a film.", "lab_check": "Against hydroxyls' measured O 1s shifts in eight crystalline hydroxides and oxyhydroxides, r²SCAN's were 14% (0.16 eV) off on average, mostly too small, which passes our bar of 25%. LAK's and HSE06's were 12% off. In amorphous InGaZnO₄, ZnGa₂O₄ and ZnAl₂O₄, seven separations of O 1s from a metal's line, less the same in that metal's own oxide, were 92% (0.23 eV) off in r²SCAN, which misses that bar, though the sources themselves scatter by 0.1 to 0.3 eV. The shifts of metal–metal bonds in GaSe and InSe had the right sign and were 33% too small, but are too few for a test. No shift at a vacancy or a hydride was checked.", "series": "XPS shifts: oxygen vacancies in amorphous In–Zn oxide (In:Zn = 2:1)", "cell": {"name": "cell 6, site 112", "atoms_with_no_defect": "In48 Zn24 O96", "side_Å": 13.01, "film's_density_g/cm³": 6.48}, "charge": "+2", "metals_about_the_vacant_site_in_the_perfect_film": "In2Zn", "atoms_within_4_Å_of_the_defect_or_described_below,_by_their_numbers_in_this_cell,_xyz_in_Å": "the vacant site: 0.00 0.00 0.00; Zn 63: 0.21 1.23 0.88; O 84: -0.07 -0.67 1.43; O 139: -1.34 1.52 -0.47; In 0: 1.12 -1.83 0.09; O 165: 0.29 -0.71 -2.50; Zn 58: -1.71 -1.78 1.16; O 127: 1.93 1.94 -0.05; O 103: -0.81 -2.72 -0.37; In 21: -0.93 1.07 -2.56; Zn 59: -3.01 0.44 -0.62; O 76: 3.17 -0.81 0.23; O 106: 1.27 1.55 2.63; O 131: -2.44 -0.43 -2.43; In 34: -1.30 -2.23 -2.47; O 137: -2.36 1.05 2.54; O 97: -3.42 -1.09 0.54; O 128: -0.27 3.35 1.60; In 44: -1.04 0.06 3.73; In 10: -2.32 2.87 1.38; O 147: 2.28 -3.03 -1.23", "about_this_form": ["A wider search in r²SCAN has since found a lower form at this site and charge."], "atoms": [{"line": "O 1s of atom 147", "is": "the most changed O within 4 Å", "neighbours_(and_how_many_O_each_metal_has)": "In at 2.07 Å (5 O), In at 2.13 Å (5 O), In at 2.17 Å (5 O), In at 2.42 Å (6 O)", "from_the_defect_Å": 3.99, "in_the_perfect_film": "In at 2.07 Å (5 O), In at 2.13 Å (6 O), In at 2.17 Å (5 O), In at 2.25 Å (5 O)", "moved_from_there_Å": 0.15, "initial-state_shift_in_r²SCAN_eV": -0.18, "of_which_the_change_from_the_perfect_film_eV": -0.41, "shift_with_the_hole_eV": {"r²SCAN": -0.2, "LAK": -0.21, "HSE06": -0.18}}, {"line": "Zn 2p of atom 59", "is": "the most changed metal within 4 Å", "neighbours": "O at 1.97, 1.99, 2.05, 2.09 and 2.43 Å; nearest metal In at 2.91 Å", "from_the_defect_Å": 3.1, "in_the_perfect_film": "O at 1.94, 1.96, 2.01 and 2.09 Å; nearest metal In at 2.82 Å", "moved_from_there_Å": 0.02, "initial-state_shift_in_r²SCAN_eV": -0.27, "of_which_the_change_from_the_perfect_film_eV": -0.43, "shift_with_the_hole_eV": {"r²SCAN": -0.17, "LAK": -0.14, "HSE06": -0.21}}], "other_atoms_within_4_Å": {"columns": "the atom (and its neighbours), its distance from the defect in Å, its initial-state shift in r²SCAN, and the change in that from the perfect film, in eV", "rows": ["Zn 63 (5 O, was 4 O) 1.53 -0.33 -0.26", "O 84 (In2Zn2, was In2Zn) 1.58 -0.22 -0.06", "O 139 (In2Zn2, was In3Zn) 2.08 -0.28 -0.12", "In 0 (5 O, was 6 O) 2.15 0.14 -0.10", "O 165 (In3, was In4) 2.61 0.02 0.03", "Zn 58 (4 O) 2.73 -0.25 -0.21", "O 127 (In3Zn) 2.74 0.20 -0.02", "O 103 (In3Zn) 2.86 -0.41 -0.06", "In 21 (5 O) 2.93 0.15 -0.15", "O 76 (In4) 3.28 0.45 -0.12", "O 106 (InZn3) 3.31 -0.64 -0.09", "O 131 (In3Zn) 3.47 0.07 -0.25", "In 34 (6 O) 3.57 -0.41 -0.26", "O 137 (In3) 3.62 -0.33 -0.06", "O 97 (InZn3) 3.63 -0.13 -0.15", "O 128 (In2Zn2) 3.72 -0.34 -0.15", "In 44 (5 O, was 4 O) 3.88 0.48 0.30", "In 10 (6 O) 3.94 -0.17 0.00"]}, "initial-state_shifts_in_r²SCAN_of_the_cell's_95_O": {"mean_change_from_the_perfect_film_of_the_12_within_4_Å_eV": -0.12, "greatest_eV": {"here": 0.74, "at_the_same_sites_in_the_perfect_film": 0.66}, "number_over_+0.8_eV": {"here": 0, "at_the_same_sites_in_the_perfect_film": 0}}, "rough_addition_to_the_shifts_beside_the_defect_if_it_were_alone,_with_no_background_or_free_carriers,_as_a_point_charge_in_the_film's_calculated_static_permittivity_eV": 0.36, "mean_seconds_for_one_hole_on_16_vCPUs,_with_the_last_two_starting_from_r²SCAN's_orbitals": {"the start in PBEsol": 246, "r²SCAN": 542, "LAK": 578, "HSE06": 2363}, "run_times": ["r²SCAN ground state, with core levels and field gradients, in VASP, 2 runs (167 to 168 atoms): 589 to 739 s each on 16 vCPUs (Intel Xeon).", "single points with a core hole in r²SCAN, then LAK, then HSE06, in VASP, 2 runs (167 atoms): 3,237 to 4,223 s each on 16 vCPUs (AMD EPYC).", "LAK ground state, with core levels and field gradients, in VASP (167 atoms): 692 s on 16 vCPUs (AMD EPYC).", "HSE06 ground state, with core levels and field gradients, in VASP (167 atoms): 2,783 s on 16 vCPUs (AMD EPYC)."]}